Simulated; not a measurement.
{"formula": "PbC4NH5S2", "space_group": "P-1", "property": "electric field gradients and quadrupole couplings", "method": {"name": "r²SCAN", "program": "dft", "known_error": "In our tests on 74 crystals, 83 quadrupole couplings of various elements lay typically 10% from the measured ones, and within 25% four times in five, though small ones can be far off."}, "notes": ["The gradients are for atoms at rest. Vzz is the tensor's principal value of largest size. A coupling is the size of eQVzz/h, for the isotope's tabulated quadrupole moment Q (Stone, IAEA, INDC(NDS)-0833, 2021). A site's number counts its element's sites in the structure's order.", "Spin–orbit coupling is left out, which can move the gradients at and beside Pb. In our tests it moved some heavy elements' by next to nothing, and Bi's in Bi₂Se₃ by over half.", "We haven't compared a gradient at Pb with measurement, so the known error doesn't cover it.", "Our tests had no ²H, and no ¹⁴N in a molecule. Where water or a CH₃, NH₃ or NH₄ group turns, a measured coupling is an average, and can be far smaller.", "The remaining notes are on the crystal's structure and ground state.", "The gap in r²SCAN is typically 20 to 30% too narrow, by our tests.", "With spin–orbit coupling a gap in r²SCAN is usually too narrow, so it needn't be nearer the real one than the gap without."], "caution": "The crystal's structure or ground state is in some doubt; see the notes after the results.", "structure": {"cell": {"a": 7.124, "b": 7.154, "c": 8.421, "alpha": 85.14, "beta": 65.92, "gamma": 61.74}, "sites": [["N", "2i", 0.1022, -0.1463, 0.2782], ["H", "2i", -0.0009, -0.0292, 0.2272], ["H", "2i", 0.0979, 0.7627, 0.5215], ["H", "2i", 0.1808, 0.0696, 0.4775], ["H", "2i", 0.2617, 0.8484, 0.2251], ["H", "2i", 0.4815, 0.1805, 0.4403], ["Pb", "2i", 0.1791, 0.4907, 0.1357], ["C", "2i", 0.0004, 0.0974, 0.5303], ["C", "2i", 0.4073, 0.4009, 0.6423], ["C", "2i", 0.4182, 0.5849, 0.6752], ["C", "2i", 0.4871, 0.3228, 0.4675], ["S", "2i", 0.3089, 0.2586, 0.8086], ["S", "2i", 0.313, 0.7141, 0.8857]], "relaxed_in": "r²SCAN", "starting_structure": "a measured one from the Crystallography Open Database"}, "values": {"sites": {"N": {"Vzz_1e21_V_per_m2": -7.43, "asymmetry": 0.27, "Vzz_axis": "at 68° to the line to its nearest atom, an H", "isotope": "14N", "quadrupole_coupling_size_MHz": 3.67, "highest_NQR_line_MHz": 3.0}, "H1": {"Vzz_1e21_V_per_m2": 3.41, "asymmetry": 0.12, "isotope": "2H", "quadrupole_coupling_size_MHz": 0.236, "highest_NQR_line_MHz": 0.184}, "H2": {"Vzz_1e21_V_per_m2": 2.68, "asymmetry": 0.06, "isotope": "2H", "quadrupole_coupling_size_MHz": 0.186, "highest_NQR_line_MHz": 0.142}, "H3": {"Vzz_1e21_V_per_m2": 2.7, "asymmetry": 0.06, "isotope": "2H", "quadrupole_coupling_size_MHz": 0.187, "highest_NQR_line_MHz": 0.142}, "H4": {"Vzz_1e21_V_per_m2": 3.41, "asymmetry": 0.12, "isotope": "2H", "quadrupole_coupling_size_MHz": 0.235, "highest_NQR_line_MHz": 0.184}, "H5": {"Vzz_1e21_V_per_m2": 2.84, "asymmetry": 0.07, "isotope": "2H", "quadrupole_coupling_size_MHz": 0.197, "highest_NQR_line_MHz": 0.151}, "Pb": {"Vzz_1e21_V_per_m2": -30.9, "asymmetry": 0.08}, "C1": {"Vzz_1e21_V_per_m2": 2.49, "asymmetry": 0.38}, "C2": {"Vzz_1e21_V_per_m2": -2.0, "asymmetry": 0.29}, "C3": {"Vzz_1e21_V_per_m2": -2.08, "asymmetry": 0.23}, "C4": {"Vzz_1e21_V_per_m2": 2.02, "asymmetry": 0.11}, "S1": {"Vzz_1e21_V_per_m2": 18.0, "asymmetry": 0.35, "isotope": "33S", "quadrupole_coupling_size_MHz": 30.1, "highest_NQR_line_MHz": 15.4}, "S2": {"Vzz_1e21_V_per_m2": 17.2, "asymmetry": 0.12, "isotope": "33S", "quadrupole_coupling_size_MHz": 28.9, "highest_NQR_line_MHz": 14.5}}}, "ground_state": {"method": "r²SCAN", "program": "dft", "energy_above_hull_meV_per_atom": 148, "magnetic_order": "none"}, "notes_on_the_results": {"notes": ["By Löwdin's projections, N's p orbital along the axis of Vzz holds 1.66 electrons, and the two across it 1.26 each on average. These counts move charge from anions to cations, so they compare only between sites with like neighbours, and to about 0.03 electron. In our tests such counts followed large changes of a gradient, but not always those of about 10%.", "The remaining notes are on the crystal's structure and ground state.", "The crystal's relaxation moved far from the starting structure.", "Its cell's c ends 7% longer than in the measured structure from which it began, which is beyond the usual error."]}, "run_times": {"this_property": ["r²SCAN single point with electric field gradients (26 atoms, 120 k-points): 9 s on 16 vCPUs (AMD EPYC).", "r²SCAN single point (26 atoms, 120 k-points): 23 s on 16 vCPUs (AMD EPYC).", "Together these used 8.5 vCPU-minutes."]}}